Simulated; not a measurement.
{"formula": "CaGeIrO5", "space_group": "C2/c", "property": "relaxed structure and formation energy", "method": {"name": "r²SCAN", "program": "our DFT code", "known_error": "On oxides and halides in our tests, it missed measured formation enthalpies by 0.07 eV per atom and volumes by 1% on average. Its competing phases and elements may have used any of our builds. Put on one zero, their energies agreed within 0.13 meV per atom in nine of ten, but about one magnetic run in fifty ended in another state."}, "notes": ["A learned potential took the relaxation's first steps, and DFT finished it. No distortion of lower symmetry was looked for, except any that an order of spins or orbitals brings, so the crystal may be unstable against one.", "The values with spin–orbit coupling rest on a further run, with no atom moved and the spins started along c. All the others leave it out. In our tests on six compounds, our DFT code and VASP differed by 0.01 eV per atom on average in the coupling's effect on the formation energy.", "The hull is built from a list of measured and predicted phases of these elements, in the same method. Most of those were relaxed by a learned potential and then loosely by DFT, which in a few left the potential's cell as it was.", "In our tests the cohesive energies of 22 transition metals missed by 0.4 eV per atom on average, and a compound carries its elements' errors in proportion.", "A label such as O1 counts that element's sites, in the structure's order.", "Our list of phases has no other structure of this formula, so none was compared.", "Its two gaps alone don't show whether spin–orbit coupling has inverted the bands.", "With spin–orbit coupling a gap in r²SCAN is usually too narrow, unless the bands are inverted, so it needn't be nearer the real one than the gap without.", "r²SCAN can choose the wrong magnetic order, or give one to a crystal that really has none."], "caution": "Some of these results are doubtful; see the notes after them.", "values": {"formation_energy_eV_per_atom": -1.89, "energy_above_hull_meV_per_atom": 50, "cohesive_energy_eV_per_atom": 5.3, "band_gap_eV": 0.18, "gap_is_direct": false, "least_direct_gap_eV": 0.24, "density_g_per_cm3": 6.6, "volume_Å3_per_atom": 12.11, "magnetic_order": "antiferromagnetic", "kind_of_order_is_decided_in_this_method": true, "net_moment_μB_per_formula_unit": 0.0, "formation_energy_with_spin_orbit_eV_per_atom": -1.909, "band_gap_with_spin_orbit_eV": 0.06, "dimensions_of_bonding": 3, "is_polar": false, "nearest_neighbours_Å": {"Ge–O": 1.75, "Ir–O": 1.91, "Ca–O": 2.3}, "neighbours": {"Ca": "9 O (7 at 2.30 to 2.60 and 2 at 3.13 Å)", "Ge": "4 O (2 at 1.75 and 2 at 1.77 Å) [GeO₄ tetrahedron, angles 100 to 116°]", "Ir": "6 O (2 at 1.91, 2 at 2.04 and 2 at 2.07 Å) [IrO₆ octahedron, angles 81 to 99°]", "O1": "2 Ir at 1.91 Å (135° apart) and 1 Ca at 2.30 Å", "O2": "1 Ge at 1.75 Å, 1 Ir at 2.07 Å (Ge–O–Ir 121°) and 2 Ca at 2.38 and 2.60 Å", "O3": "1 Ge at 1.77 Å, 1 Ir at 2.04 Å (Ge–O–Ir 134°) and 2 Ca at 2.44 and 3.13 Å"}, "shortest_distances_of_other_pairs_Å": {"Ca–Ge": 3.17, "Ge–Ir": 3.33, "Ca–Ir": 3.4, "Ir–Ir": 3.53, "Ge–Ge": 3.88}, "lowest_mixture_of_other_formulas": [{"formula": "CaGeO3", "space_group": "I4_1/a", "share_of_atoms": 0.625, "formation_energy_eV_per_atom": -2.536, "structure_is_from": "the Materials Project"}, {"formula": "IrO2", "space_group": "P4_2/mnm", "share_of_atoms": 0.375, "formation_energy_eV_per_atom": -0.949, "structure_is_from": "the Materials Project"}], "energy_above_that_mixture_meV_per_atom": 50}, "structure": {"cell": {"a": 6.693, "b": 9.03, "c": 7.065, "beta": 114.79}, "sites": [["Ca", "4e", 0, 0.3369, 0.25], ["Ge", "4e", 0, 0.6877, 0.25], ["Ir", "4a", 0, 0, 0], ["O", "4e", 0, 0.0818, 0.25], ["O", "8f", 0.115, 0.2093, 0.6105], ["O", "8f", 0.1845, 0.438, 0.9307]], "relaxed_in": "r²SCAN", "before_relaxation": {"source": "a calculated one from the Alexandria database", "space_group": "C2/c", "cell": {"a": 6.79, "b": 9.11, "c": 7.173, "beta": 114.92}, "sites": [["Ca", "4e", 0, 0.3361, 0.25], ["Ge", "4e", 0, 0.6878, 0.25], ["Ir", "4a", 0, 0, 0], ["O", "4e", 0, 0.0798, 0.25], ["O", "8f", 0.1152, 0.2093, 0.6104], ["O", "8f", 0.1838, 0.4397, 0.9286]]}}, "notes_on_the_results": {"notes": ["In a separate calculation of its elastic constants at 0 K, a strain lowered the structure's energy, so it came out mechanically unstable. These values are for it undistorted.", "Through its 9 O, Ca shares edges with 4 Ca, 3 Ge and 4 Ir, and corners with 2 Ge and 2 Ir. Through its 4 O, Ge shares edges with 3 Ca, and corners with 2 Ca and 4 Ir. Through its 6 O, Ir shares edges with 4 Ca, and corners with 2 Ca, 4 Ge and 2 Ir (Ir–O–Ir 135°).", "The formation energy is relative to fcc Ca, diamond Ge, fcc Ir and O₂ molecules.", "The band gap is indirect, from a point near k = (0.67, 0.06, −0.64) to a point near k = (0.29, 0.21, −0.5). The least direct gap lies at a point near k = (0.69, 0.05, −0.51). Here k is in the reciprocal axes of the conventional cell.", "In r²SCAN, a gap as narrow as this crystal's is often half the real one, or less.", "Spin–orbit coupling takes its largest spin moment from 0.21 to 0.11 μB."]}, "run_times": {"relaxation_and_ground_state": ["The learned potential PET-MAD, first guess at the structure, which DFT may not use (16 atoms): 15 s on 4 vCPUs (AMD EPYC).", "Our DFT code, r²SCAN single point, 6 runs (16 atoms): from 14 s (180 k-points, light settings) to 40 s (150 k-points, light settings) on 4 vCPUs (AMD EPYC), summing to 2.5 min.", "Our DFT code, r²SCAN single point, 13 runs: from 9 s (16 atoms, 200 k-points, light settings) to 51 s (32 atoms, 252 k-points, spin-polarised) on 16 vCPUs (AMD EPYC), summing to 5.6 min.", "Our DFT code, r²SCAN relaxation, 5 runs: from 18 s (16 atoms, 245 k-points, 6 steps) to 82 s (16 atoms, 504 k-points, spin-polarised, 4 steps) on 16 vCPUs (AMD EPYC), summing to 3.0 min.", "Our DFT code, r²SCAN single point with band energies, 4 runs (16 atoms, spin-polarised): from 13 s (63 k-points, bands at 24 k-points) to 89 s (504 k-points, bands at 325 k-points) on 16 vCPUs (AMD EPYC), summing to 3.6 min.", "Our DFT code, r²SCAN+SOC single point with band energies, 2 runs (16 atoms, 63 k-points): 1.7 min (bands at 24 k-points) and 6.0 min (with a search for the band edges over many further k-points) on 16 vCPUs (AMD EPYC).", "Together these used 5.5 vCPU-hours."]}}